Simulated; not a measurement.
{"step": "Mo(OH)N* → MoN* + OH*", "face": "β-Mo₂N(001)", "about": "Part of a network of reactions for the thermal atomic layer deposition of Mo2N on itself. In rev-vdW-DF2 it had the lowest surface energy of 12 endings with the film's own formula, of 8 low-index faces that aren't polar, each in its smallest cell. In rev-vdW-DF2's tests of this slab with Cl, CO and an adatom, a finer k-mesh than the energies' moved an energy of adsorption by up to 0.03 eV (1.3%), a wider cell (where the site was the same) by 0.01 eV (0.4%), and more held layers by 0.01 eV (0.6%), where the percentages are of those energies' mean size. In rev-vdW-DF2 3.5% of the bulk crystal's phonon modes are imaginary, down to 125i cm⁻¹, so it may distort, though this slab didn't. By that functional's static energies this ending would take up more N wherever the film is stable, so a lone fragment here binds to a face that would probably be partly covered. Vibrations are taken on a rigid slab, so by the reduced mass the stretch of a bond to one of its N, other than H's, can be a quarter or more too low. The film is taken to be this form of the crystal, though it may grow in another, or be amorphous.", "method": "Plane-wave PAW DFT in our DFT code. rev-vdW-DF2 made the structures and vibrations, from starts that learned potentials proposed, and r²SCAN+rVV10, optB88-vdW and RPBE are single points on those structures. optB88-vdW is close kin to rev-vdW-DF2, so their agreement shows little, and RPBE has no dispersion, so it binds large fragments too weakly. A star marks what is adsorbed. Each fragment is alone in its cell on a clean face, where a film that grows is crowded and rough. Energies are electronic, with no zero-point energy unless they say so. The slab is Mo72N36, with its lowest 72 atoms held, in a cell of 1.08 nm² by 25 Å, with a dipole correction. Its k-mesh is 2×2 shifted for structures and 3×3 shifted for energies, which are extrapolated from a Gaussian smearing of 0.2 eV. Each energy had a search for lower electronic states. rev-vdW-DF2's also tested for a magnet, and the other methods have spin only where it found one. Wavenumbers are with the slab held still, so by the reduced mass the stretch of a bond to one of its atoms is too low, by up to about half where that atom is much the lighter. Reactants and products are each at their lowest found, and apart, from runs that aren't among those timed here. Atoms count as bonded within 1.22 times the sum of their covalent radii plus 0.1 Å, and hollows of different stacking aren't told apart.", "search": "The learned potential PET-MAD began 18 scans and 40 guesses with the bonds half made, and refined the lowest, which it also tried at 24 other places. Another learned potential climbed from 32 copies of the lowest tops. DFT tried 3 of the lowest paths, and a lower one may exist. Moves between sites and conformers are taken to be faster than the step. One calculator jumped between all these structures, which is the likely cause of any warning on its trajectory's energy.", "known_errors": ["Against 15 barriers of small molecules on Ru, Rh, Ir and NiAl, derived from measurements (three are those of functionals that match molecular beams, one of them RPBE), the mean absolute error was 0.41 eV (46% of the mean size) in rev-vdW-DF2, 0.50 (55%) in r²SCAN+rVV10, 0.35 (39%) in optB88-vdW and 0.16 (18%) in RPBE. On average rev-vdW-DF2 put the 7 from the gas 0.56 eV (77%) too low, the 5 splittings on the surface 0.29 eV (31%) too low and the 3 recombinations 0.28 eV (22%) too high. In rev-vdW-DF2, 29 differences between them of over 0.2 eV (0.87 on average) were 58% off, and 86% had the right sign. So rev-vdW-DF2 missed our pass mark (0.2 eV and 25%, with differences under 50% off and 85% right in sign). RPBE met it. Trends between faces are barely tested. No measured case had a halogen, a precursor or a large ligand, or was on Mo or a silicide.", "In all 26 whole reactions that were checked against tabulated enthalpies (of metal halides, carbonyls and RuO₄), all four methods put the way from the gaseous precursor to the film too far uphill, by a mean 1.6 to 1.9 eV a molecule (47% to 57% of the mean size). Their spread doesn't show this error, and how it's shared among the steps is unknown.", "A random 162 steps were searched again on PET-MAD alone, about three times as hard and from another seed. In rev-vdW-DF2 its top was over 0.1 eV lower (about 14% of a typical barrier) in 24, and that much higher in 11. Only 10 of the lower ones were converged saddles that lead to the products, and those were at most 0.5 eV lower.", "As a test of the program alone, VASP made r²SCAN+rVV10 single points on the same structures for 1099 steps of smaller fragments without spin. Its barriers differed from our DFT code's by a mean 0.004 eV (0.6% of their mean size), and by at most 0.03."], "outcome": "The top is a saddle that was converged on DFT's forces, with a negative curvature along its mode. DFT relaxations from its two sides gave the structures before and after it. Those could stop at 0.05 eV/Å, so either may be a shelf and no true minimum.", "reaction_energy_eV": {"rev-vdW-DF2": 0.93, "r²SCAN+rVV10": 1.04, "optB88-vdW": 0.91, "RPBE": 1.12, "range": "0.21 eV, 21% of their mean size (0.13 eV without RPBE)", "signs": "agree"}, "in_rev-vdW-DF2": {"apart": {"Mo(OH)N*": "Mo to 4 Mo; N to 1 Mo; O to 1 Mo", "MoN*": "Mo to 4 Mo; N to 2 Mo", "OH*": "O to 2 Mo"}, "along_the_path": {"before": {"eV_against_the_top_on_the_structures_mesh": -0.88, "parting_Mo1–O3_Å": 2.03, "bonded": "Mo to 4 Mo; N to 2 Mo; O to 1 Mo"}, "top": {"eV_against_the_top_on_the_structures_mesh": 0.0, "parting_Mo1–O3_Å": 2.87, "bonded": "Mo to 4 Mo; N to 2 Mo; O to 1 Mo"}, "after": {"eV_against_the_top_on_the_structures_mesh": -0.19, "parting_Mo1–O3_Å": 3.46, "bonded": "Mo to 4 Mo and 1 N; N to 2 Mo; O to 2 Mo"}}, "at_the_top": {"bonds_to_the_slab_Å": {"Mo1–Mo(s)": [2.41, 2.52, 3.05, 3.12], "N2–Mo(s)": [2.08, 2.1], "O3–Mo(s)": [2.09]}, "own_bonds_Å": {"Mo1–N2": 1.82, "O3–H4": 0.98}, "bader_charge_e": -1.01, "bader_charges_e": {"Mo1": 0.77, "N2": -1.15, "O3": -1.13, "H4": 0.5}, "work_function_eV": {"clean": 4.15, "with_it": 4.11}, "d_band_centre_of_the_bonded_atoms_when_clean_eV": -0.3, "largest_move_of_a_slab_atom_Å": 0.24, "wavenumbers_cm-1": "188i 120 153 172 183 323 433 438 515 696 726 3562"}}, "run_times": ["a search for a fragment's poses with the learned potential PET-MAD (112 atoms): 608 s on 16 vCPUs (AMD EPYC).", "a search for a step's saddles with the learned potential PET-MAD (112 atoms): 1,316 s on 16 vCPUs (AMD EPYC).", "rev-vdW-DF2 search for a saddle and its ends in our DFT code, with the learned potential PET-MAD choosing the steps (112 atoms): 1,554 s on 16 vCPUs (AMD EPYC).", "rev-vdW-DF2 relaxation of a slab in our DFT code (108 atoms): 56 s on 16 vCPUs (AMD EPYC).", "rev-vdW-DF2 single point on a slab in our DFT code, with a search for lower electronic states, 3 runs (108 to 112 atoms): 35 to 473 s each on 16 vCPUs (AMD EPYC, Intel Xeon).", "r²SCAN+rVV10 single point on a slab in our DFT code, with a search for lower electronic states, 2 runs (108 to 112 atoms): 232 to 332 s each on 16 vCPUs (AMD EPYC, Intel Xeon).", "optB88-vdW single point on a slab in our DFT code, with a search for lower electronic states, 2 runs (108 to 112 atoms): 247 to 256 s each on 16 vCPUs (Intel Xeon).", "RPBE single point on a slab in our DFT code, with a search for lower electronic states, 2 runs (108 to 112 atoms): 81 to 180 s each on 16 vCPUs (AMD EPYC, Intel Xeon).", "searches for saddles and their ends with a learned potential, and not DFT (112 atoms): 19 s on one shared H100.", "rev-vdW-DF2 force constants of an adsorbate by finite differences in our DFT code (112 atoms): 409 s on 16 vCPUs (AMD EPYC)."]}